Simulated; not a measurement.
{"formula": "YPt2Sn", "space_group": "Cmcm", "property": "orbital make-up of the electronic states", "method": {"name": "r²SCAN, with Löwdin's projections of the states", "program": "our DFT code", "known_error": "In our tests on 61 crystals, our DFT code and VASP agreed within 0.05 eV on a centre and 1 point on a share nine times in ten, but another choice of orbitals often changes a share by 10 to 60% of itself, and typically moves a centre by 0.1 eV, or by 0.3 for an early metal's d and 0.7 for a metal's p."}, "notes": ["Our DFT code projects the states on free atoms' orbitals, made orthogonal by Löwdin's method, and our own script averages over energy, so counts and shares are approximate.", "A shell's centre is the mean energy of the middle 80% of its filled states, over all its element's atoms, and its marks are the means around their 10% and 90% points. Its count includes its share of the bonds, so a formally empty shell has one too.", "Energies are from the Fermi level, and states are counted down to −12 eV, or −17 for Y 4d, Sn 5s and Sn 5p. A shell may have gaps between its marks, so its centre is a mean and needn't be a level. Weight in a distant band can pull a mark far out, and the centre too.", "Densities of states are of both spins, and are converged to about 5%, except beside narrow peaks and in dips. Those at the Fermi level are averaged over about 0.1 eV, so beside a steep edge they take in its tail.", "The rest of the states lies in shells that aren't named, such as most elements' outer s, or in no orbital, as between the atoms. Most metals' empty p shells aren't projected on, so their neighbours' counts and shares take in part of that weight.", "The d shell of Y is wide enough to take in part of the neighbours' states, so its weight in the filled states and at the Fermi level can be too high.", "These states are calculated without spin–orbit coupling, which would split Pt 5d and Sn 5p."], "caution": "The crystal's structure or ground state is in some doubt; see the notes after the results.", "structure": {"cell": {"a": 3.799, "b": 11.64, "c": 7.297}, "sites": [["Y", "4c", 0, 0.0361, 0.25], ["Pt", "8f", 0, 0.3799, 0.0531], ["Sn", "4c", 0, 0.7599, 0.25]], "relaxed_in": "r²SCAN", "starting_structure": "a calculated one from the Alexandria database"}, "values": {"filled_shells": {"Y 4d": {"electrons_per_atom": 2.0, "centre_eV": -2.93, "lower_mark_eV": -6.1, "upper_mark_eV": -0.5}, "Pt 5d": {"electrons_per_atom": 9.0, "centre_eV": -3.35, "lower_mark_eV": -4.9, "upper_mark_eV": -1.8}, "Sn 5s": {"electrons_per_atom": 1.4, "centre_eV": -7.96, "lower_mark_eV": -9.8, "upper_mark_eV": -2.0}, "Sn 5p": {"electrons_per_atom": 2.7, "centre_eV": -3.68, "lower_mark_eV": -6.2, "upper_mark_eV": -0.5}}, "states_at_the_fermi_level_per_eV_per_atom": 0.31, "mean_states_per_eV_per_atom_in_ranges_from_the_fermi_level": {"−1.5 to 0 eV": 0.46, "−0.3 to 0 eV": 0.38, "0 to 0.3 eV": 0.3, "0 to 1.5 eV": 0.4}, "shares_at_the_fermi_level_percent": {"Pt 5d": 30, "Sn 5p": 27, "Y 4d": 23, "Sn 5s": 3, "the rest": 16}, "states_at_the_fermi_level_per_eV_per_atom_of_its_element": {"Y 4d": 0.29, "Pt 5d": 0.19, "Sn 5s": 0.043, "Sn 5p": 0.34}}, "ground_state": {"method": "r²SCAN", "program": "our DFT code", "energy_above_hull_meV_per_atom": 48, "magnetic_order": "none"}, "notes_on_the_results": {"notes": ["Within 1.5 eV of the Fermi level the density of states, per eV and atom and averaged over about 0.1 eV, is highest (0.66) at the lower end of that range. Within 1.5 eV of the Fermi level it is lowest (0.30) at +0.10 eV.", "The remaining notes are on the crystal's structure and ground state.", "The crystal lies 48 meV per atom above another structure of this formula, one from the Materials Project in space group P6_3/mmc."]}, "run_times": {"this_property": ["Our DFT code, r²SCAN single point with density of states (8 atoms, 500 k-points, 2,916-point k-mesh for the density of states): 44 s on 16 vCPUs (Intel Xeon)."]}}